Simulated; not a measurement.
{"formula": "Zr3Mn2Cu", "space_group": "P4/mmm", "property": "relaxed structure and formation energy", "method": {"name": "r²SCAN", "program": "dft", "known_error": "On magnetic metals in our tests, it missed measured formation enthalpies by 0.08 eV per atom and volumes by 2% on average. Its competing phases and elements may have used any of our builds. Put on one zero, their energies agreed within 0.13 meV per atom in nine of ten, but about one magnetic run in fifty ended in another state."}, "notes": ["A learned potential took the relaxation's first steps, and DFT finished it. No distortion of lower symmetry was looked for, except any that an order of spins or orbitals brings, so the crystal may be unstable against one.", "The hull is built from a list of measured and predicted phases of these elements, in the same method. Most of those were relaxed by a learned potential and then loosely by DFT, which in a few left the potential's cell as it was.", "In our tests the cohesive energies of 22 transition metals missed by 0.4 eV per atom on average, and a compound carries its elements' errors in proportion.", "The states at the Fermi level are averaged over about 0.1 eV.", "A label such as Zr1 counts that element's sites, in the structure's order.", "The formation energy is relative to ω-Zr (lower in r²SCAN than its usual form), antiferromagnetic δ-Mn (lower in r²SCAN than its usual form) and fcc Cu.", "Our list of phases has no other structure of this formula, so none was compared.", "r²SCAN can give a metal moments that are too large, or that the real one lacks, and can choose the wrong order.", "r²SCAN's large moments on Mn made several metals' volumes over 5% too large in our tests."], "values": {"formation_energy_eV_per_atom": -0.059, "energy_above_hull_meV_per_atom": 90, "cohesive_energy_eV_per_atom": 4.63, "band_gap_eV": 0.0, "states_at_fermi_level_per_eV_per_atom": 0.77, "unenhanced_sommerfeld_coefficient_mJ_per_K2_per_mol_of_atoms": 1.82, "density_g_per_cm3": 6.69, "volume_Å3_per_atom": 18.51, "magnetic_order": "ferrimagnetic", "kind_of_order_is_decided_in_this_method": true, "net_moment_μB_per_formula_unit": 4.72, "dimensions_of_bonding": 3, "is_polar": false, "nearest_neighbours_Å": {"Zr–Cu": 2.83, "Zr–Mn": 2.91}, "neighbours": {"Zr1": "8 Mn at 2.96 Å and 4 Zr at 3.18 Å [cuboctahedron]", "Zr2": "4 Cu at 2.83 Å, 4 Mn at 2.91 Å and 5 Zr (4 at 3.18 and 1 at 3.45 Å)", "Mn": "8 Zr (4 at 2.91 and 4 at 2.96 Å) and 4 Mn at 3.18 Å", "Cu": "8 Zr at 2.83 Å and 4 Cu at 3.18 Å"}, "shortest_distances_of_other_pairs_Å": {"Mn–Cu": 3.58}, "lowest_mixture_of_other_formulas": [{"formula": "Zr2Cu", "space_group": "I4/mmm", "share_of_atoms": 0.5, "formation_energy_eV_per_atom": -0.128, "structure_is_from": "the Materials Project"}, {"formula": "ZrMn2", "space_group": "P6_3/mmc", "share_of_atoms": 0.5, "formation_energy_eV_per_atom": -0.171, "structure_is_from": "the Materials Project"}], "energy_above_that_mixture_meV_per_atom": 90}, "structure": {"cell": {"a": 3.176, "c": 11.011}, "sites": [["Zr", "1a", 0, 0, 0], ["Zr", "2g", 0, 0, 0.3434], ["Mn", "2h", 0.5, 0.5, 0.1751], ["Cu", "1d", 0.5, 0.5, 0.5]], "relaxed_in": "r²SCAN", "before_relaxation": {"source": "a guess, made by putting other elements into a known structure and scaling its cell", "space_group": "P4/mmm", "cell": {"a": 3.236, "c": 9.494}, "sites": [["Zr", "1a", 0, 0, 0], ["Zr", "2g", 0, 0, 0.3291], ["Mn", "2h", 0.5, 0.5, 0.1726], ["Cu", "1d", 0.5, 0.5, 0.5]]}}, "run_times": {"relaxation_and_ground_state": ["The learned potential PET-OMat, first guess at the structure, which DFT may not use (6 atoms): 9 s on 4 vCPUs (AMD EPYC).", "r²SCAN single point, 5 runs (6 atoms, spin-polarised): from 14 s (100 k-points) to 36 s (576 k-points, light settings) on 4 vCPUs (AMD EPYC), summing to 2.3 min.", "r²SCAN relaxation, 8 runs (spin-polarised): from 9 s (6 atoms, 324 k-points, 4 steps) to 33 s (12 atoms, 484 k-points, 5 steps) on 16 vCPUs (AMD EPYC), summing to 2.9 min.", "r²SCAN single point, 18 runs (spin-polarised): from 13 s (6 atoms, 432 k-points, light settings) to 31 s (12 atoms, 243 k-points, light settings) on 4 vCPUs (AMD EPYC), summing to 6.4 min.", "r²SCAN single point, 7 runs (spin-polarised): from 12 s (12 atoms, 216 k-points, light settings) to 27 s (24 atoms, 128 k-points, light settings) on 16 vCPUs (AMD EPYC), summing to 2.1 min.", "r²SCAN single point with band energies (6 atoms, 968 k-points, bands at 196 k-points, spin-polarised): 13 s on 16 vCPUs (AMD EPYC).", "Together these used 2.0 vCPU-hours."]}}